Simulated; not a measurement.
{"formula": "Au7Zn2Al2", "space_group": "Imm2", "property": "Mössbauer parameters", "of": {"nucleus": "197Au"}, "method": {"name": "r²SCAN", "program": "dft", "known_error": "Those of linear gold(I) were 11 to 38% too small, and those of square-planar gold(III) up to 1.9 mm/s off, most of all where the measured one is near zero."}, "notes": ["Spin–orbit coupling is left out, which can move the gradients at and beside Au. In our tests it moved some heavy elements' by next to nothing, and Bi's in Bi₂Se₃ by over half.", "Where the asymmetry is near 1, the signs and Vzz's axis say little.", "The line was fitted to shifts from −1.47 to +2.45 mm/s, so one outside that range may be further off."], "caution": "Some of these results are doubtful; see the notes after them.", "values": {"sites": {"Au1": {"isomer_shift_mm_per_s": null, "quadrupole_splitting_mm_per_s": 0.59, "Vzz_1e21_V_per_m2": 5.21, "asymmetry": 0.67, "Vzz_axis": "along a"}, "Au2": {"isomer_shift_mm_per_s": null, "quadrupole_splitting_mm_per_s": 0.32, "Vzz_1e21_V_per_m2": 2.72, "asymmetry": 0.9, "Vzz_axis": "at 18° to its shortest bond (to Zn)"}, "Au3": {"isomer_shift_mm_per_s": null, "quadrupole_splitting_mm_per_s": 0.81, "Vzz_1e21_V_per_m2": 7.62, "asymmetry": 0.19, "Vzz_axis": "at 15° to its shortest bond (to Al)"}, "Au4": {"isomer_shift_mm_per_s": null, "quadrupole_splitting_mm_per_s": 1.21, "Vzz_1e21_V_per_m2": 11.2, "asymmetry": 0.32, "Vzz_axis": "at 86° to its shortest bond (to Al)"}}}, "structure": {"cell": {"a": 4.285, "b": 12.049, "c": 7.065}, "sites": [["Au", "2a", 0, 0, 0], ["Au", "4d", 0, 0.1354, 0.3407], ["Au", "4d", 0, 0.3417, 0.5535], ["Au", "4d", 0, 0.3527, 0.1313], ["Zn", "2a", 0, 0, 0.6365], ["Zn", "2b", 0, 0.5, 0.8306], ["Al", "4d", 0, 0.2021, 0.8438]], "relaxed_in": "r²SCAN", "starting_structure": "a calculated one from the Alexandria database"}, "ground_state": {"method": "r²SCAN", "program": "dft", "energy_above_hull_meV_per_atom": 37, "magnetic_order": "none"}, "notes_on_the_results": {"notes": ["The parameters are for atoms at rest. Velocities are for the γ ray of 77.3 keV. The splitting has the sign of eQVzz, for the ground level's tabulated quadrupole moment Q of +547 mb (Stone, IAEA, INDC(NDS)-0833, 2021). A site's number counts its element's sites in the structure's order.", "At Au1 the isomer shift comes out as +1.52 mm/s.", "At Au2 the isomer shift comes out as +0.44 mm/s.", "At Au2, a coarser mesh of k-points changes the quadrupole splitting by 0.03 mm/s.", "At Au3 the isomer shift comes out as +1.95 mm/s.", "At Au4 the isomer shift comes out as +2.64 mm/s.", "By Löwdin's projections in the DFT code, Au1's d orbitals hold 9.71 electrons, and dxy + dx²−y² − (dxz + dyz)/2 − dz² is −0.07, with z along the axis of Vzz; Au3's d orbitals hold 9.69 electrons, and dxy + dx²−y² − (dxz + dyz)/2 − dz² is −0.02, with z along the axis of Vzz; Au4's d orbitals hold 9.70 electrons, and dxy + dx²−y² − (dxz + dyz)/2 − dz² is −0.03, with z along the axis of Vzz. These counts move charge from anions to cations, so they compare only between sites with like neighbours, and to about 0.03 electron. A positive imbalance makes Vzz more positive, but uneven p orbitals, which aren't counted, often outweigh it.", "The isomer shift is against a source in Pt, from the density at the nucleus by a straight line that is fitted to the measured shifts of 12 sites. It misses those by nearly a fifth of their range, so the shift isn't given as a value."]}, "run_times": {"this_property": ["r²SCAN single point with electric field gradients (11 atoms, 1,080 k-points): 92 s on 4 vCPUs (Intel Xeon).", "r²SCAN single point with electric field gradients on a coarser k-mesh as a check (11 atoms, 480 k-points): 62 s on 4 vCPUs (Intel Xeon).", "r²SCAN single point (11 atoms, 480 k-points): 64 s on 4 vCPUs (AMD EPYC).", "Together these used 15 vCPU-minutes."]}}